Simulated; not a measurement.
{"material": "amorphous SiO₂/largely crystalline HfO₂ with an oxide layer of 75% Nb and 25% Y", "family": "dipole layers between amorphous silica and largely crystalline hafnia", "design": {"dopant": "Y", "codopant": "Nb", "share": 75}, "added_cations_1e14_per_cm2": {"Nb": 5.44, "Y": 1.81}, "method": "Learned potentials made this structure. NEP89 quenched the two films, and PET-MAD relaxed them, and then, with every mass set to 25 u, melted the middle of the stack at 5000 K, held it at 3200 K for 4.5 ps, cooled it to 1400 K in 9 ps and then to 100 K, and relaxed it. r²SCAN at 500 eV (PAW, Γ point, dipole correction) then relaxed it for up to 12 steps, towards 0.12 eV/Å. Atoms tagged 0 stayed where the potentials put them, and those tagged 2 moved as one body. The undoped stacks' and crystalline oxides' values were calculated beforehand in the DFT code, with the same PAW files. A threshold shift is the vacuum step of a blank, which is the same stack with a layer of HfO₂, less this stack's.", "check_against_measurements": "This method missed its check: for six elements, differences between mean shifts were 0.32 V off, where 0.25 was allowed and predicting no change gives 0.44. That supports a large change's direction, and not its size. The other quantities are unchecked. No measured shift was compared for Nb. Measured with Y alone, in other stacks: −0.14 V for 0.1 nm of its oxide, and −0.22 V for 0.7 nm (Zheng et al., IEEE Transactions on Electron Devices, 2022).", "limits": "There is no silicon channel, gate metal or fixed charge, and the layer was put at the interface by hand. The potentials have no explicit long-range electrostatics. PET-MAD's energies favour large dipoles more than r²SCAN's do, so it probably exaggerates differences between layers. The slab's free faces can set its gap. The melt's height is fixed by an assumed volume for each oxide, which the added thickness mostly repeats.", "note": "This is one small glass. Its step scatters from glass to glass by 0.6 to 1.2 V, depending on the layer, so only the mean of many is a prediction. A state's shares are as the DFT code divides it among the atoms, and another division would give other shares.", "zero_of_the_shifts": "The blank only adds HfO₂ to HfO₂, which should shift nothing, yet its vacuum step lies 0.26 ± 0.05 V from that of the stack with no layer, for an unknown cause. So the zero of these shifts is unsure by about that much, and those from the blank were mostly more negative than the measured ones. This layer's mean shift is negative from the blank and positive from the stack with no layer, so the calculation doesn't show which way it moves a threshold.", "threshold_shift_of_all_cells_V": {"mean": -0.268, "standard_error": 0.062, "cells": 126, "mean_from_the_stack_with_no_layer": 0.007}, "r2SCAN": {"vacuum_step_hafnia_less_silica_eV": 0.294, "slab_gap_eV": 3.208, "highest_filled_state_shares": {"O": 0.96, "Si": 0.0, "Hf": 0.04, "Nb": 0.0, "Y": 0.0}, "lowest_empty_state_shares": {"O": 0.32, "Si": 0.01, "Hf": 0.02, "Nb": 0.63, "Y": 0.02}, "threshold_shift_V": -2.085, "largest_force_left_eV_per_angstrom": 0.076, "dopants": {"Nb": {"effective_coordination_number": 4.53, "oxygen_bond_angstrom": 1.904, "share_of_its_oxygens_on_Si": 0.2, "share_of_its_oxygens_on_Hf": 0.48}, "Y": {"effective_coordination_number": 4.91, "oxygen_bond_angstrom": 2.218, "share_of_its_oxygens_on_Si": 0.33, "share_of_its_oxygens_on_Hf": 0.22}}, "Si_O_Si_bridges": 44, "oxygens_on_one_Si": 7, "O_O_bonds": 0}, "structure_from_the_learned_potentials": {"cell_angstrom": [10.5, 10.5, 30.0], "elements": "O O Si O Si O Si O O O O Si O Si O O Si O O O O O O Si O O O O Si O O O Si Si Si O O Si O O Si O Si O O Si Si O O Si O Si Si O Si Si O O O O O O O O O O O Si O O Si Si Hf O O Hf O Hf Hf O O O O O O Hf O Hf O O O O O Hf Hf O Hf Hf O O Hf Hf O O Hf Hf Hf O O Hf O Hf O O O O O O Hf Hf O O O Hf O Hf O O O O O O O O O O O O Hf O O O Hf Hf O O O O Nb O O O O Y Nb O O O Nb Y Nb Nb O O O O O Nb O O", "tags": "11100011000100101010111111001111011110100100110001010000101110011011010122222211221222221121222212211121121121211122221212121121112111112112112111111111111111111111111111", "positions_angstrom": [[7.625, 3.0, 10.531], [3.256, 5.458, 10.152], [9.948, 6.028, 10.538], [10.055, 2.446, 9.178], [4.059, 4.326, 6.228], [10.076, 6.903, 8.02], [2.479, 6.679, 10.872], [0.921, 5.261, 17.176], [9.13, 8.247, 6.141], [6.52, 6.773, 7.983], [8.006, 0.011, 6.073], [4.438, 8.979, 10.68], [5.602, 4.932, 6.162], [1.937, 6.441, 5.92], [0.946, 6.938, 9.964], [5.473, 0.71, 6.81], [6.415, 5.408, 12.465], [7.048, 4.171, 8.215], [7.118, 6.916, 12.493], [9.766, 10.467, 7.926], [8.867, 0.31, 10.313], [5.493, 8.019, 9.974], [4.529, 10.465, 9.996], [3.554, 1.258, 9.703], [4.117, 2.818, 9.873], [9.635, 7.024, 11.78], [3.003, 5.303, 5.382], [2.064, 6.485, 7.545], [9.103, 0.191, 11.894], [8.51, 1.575, 12.531], [1.767, 3.492, 9.269], [6.233, 5.15, 10.792], [3.913, 1.186, 6.654], [8.177, 7.838, 11.731], [7.335, 4.432, 9.818], [5.982, 2.226, 12.62], [2.037, 6.464, 12.349], [9.46, 9.825, 6.436], [8.639, 5.457, 9.791], [7.665, 1.368, 8.268], [1.809, 9.397, 6.177], [8.014, 7.96, 10.104], [6.841, 5.403, 7.159], [6.835, 9.361, 8.186], [8.369, 9.306, 12.39], [0.503, 3.236, 10.21], [6.793, 7.977, 9.042], [0.389, 10.054, 5.652], [3.007, 0.001, 5.945], [5.614, 1.727, 14.135], [3.948, 2.685, 5.936], [3.257, 4.094, 9.25], [1.074, 7.456, 8.38], [0.328, 6.162, 5.615], [9.141, 1.09, 8.942], [9.542, 6.713, 6.493], [2.189, 9.134, 13.722], [3.537, 4.511, 7.709], [3.035, 8.152, 10.455], [1.867, 1.32, 13.527], [0.215, 4.692, 10.86], [3.166, 1.264, 8.1], [1.465, 8.93, 7.74], [0.196, 10.438, 12.073], [5.162, 5.33, 13.425], [2.218, 7.992, 5.415], [2.4, 0.899, 10.811], [7.446, 2.751, 12.141], [8.254, 5.712, 6.38], [0.592, 2.454, 11.592], [6.946, 0.243, 7.316], [1.34, 1.099, 12.046], [9.892, 8.866, 24.181], [2.889, 2.368, 22.612], [8.138, 4.772, 24.607], [8.141, 0.958, 23.092], [9.887, 2.371, 22.609], [4.64, 0.958, 23.095], [4.768, 5.311, 18.908], [8.186, 1.23, 20.887], [2.889, 7.616, 22.595], [1.14, 10.01, 24.613], [1.384, 8.962, 20.127], [8.144, 10.015, 24.613], [9.891, 5.089, 22.793], [6.391, 8.867, 24.185], [6.389, 10.343, 22.803], [1.142, 6.204, 23.075], [6.434, 3.972, 18.748], [4.243, 3.788, 17.428], [4.637, 10.014, 24.618], [9.831, 6.533, 19.116], [9.896, 7.617, 22.593], [2.891, 3.622, 24.193], [6.39, 3.625, 24.189], [8.138, 2.329, 24.564], [2.845, 2.24, 20.526], [9.889, 3.623, 24.191], [9.892, 10.343, 22.797], [4.648, 9.005, 20.78], [4.775, 10.425, 19.175], [8.138, 5.235, 19.261], [4.642, 2.327, 24.569], [4.419, 3.647, 20.224], [6.448, 7.895, 20.486], [1.141, 0.957, 23.091], [9.939, 2.523, 20.414], [1.173, 6.506, 20.952], [1.14, 7.568, 24.551], [9.985, 7.973, 20.46], [1.141, 4.766, 24.609], [0.956, 5.322, 19.207], [3.784, 8.696, 18.488], [8.22, 9.013, 20.756], [6.39, 5.09, 22.787], [8.143, 7.574, 24.546], [6.386, 2.369, 22.608], [2.892, 5.087, 22.795], [3.032, 7.776, 20.432], [8.141, 6.207, 23.073], [9.986, 5.897, 14.77], [4.642, 4.771, 24.609], [8.1, 6.481, 20.963], [2.89, 8.865, 24.183], [2.545, 6.662, 15.325], [8.232, 10.443, 19.23], [1.136, 2.324, 24.566], [4.632, 6.4, 20.848], [8.388, 5.385, 17.136], [9.889, 2.92, 15.812], [6.392, 7.62, 22.594], [7.594, 4.245, 12.802], [1.074, 1.298, 21.071], [1.486, 0.934, 16.694], [10.035, 1.175, 18.931], [1.443, 3.656, 20.214], [4.644, 7.573, 24.546], [2.057, 3.464, 15.204], [6.343, 2.72, 20.512], [2.89, 10.341, 22.799], [8.076, 3.758, 20.718], [4.718, 1.189, 20.929], [4.641, 6.206, 23.074], [1.059, 10.218, 18.445], [6.495, 9.343, 18.984], [6.433, 1.439, 18.958], [2.804, 6.319, 18.881], [8.276, 0.112, 17.084], [9.87, 4.842, 16.274], [1.574, 8.648, 17.111], [9.79, 9.205, 18.806], [4.348, 0.72, 13.984], [4.798, 0.908, 17.241], [3.886, 4.788, 15.308], [1.071, 1.904, 15.232], [6.429, 6.494, 19.013], [5.193, 2.868, 15.185], [4.735, 8.963, 12.276], [3.921, 9.42, 13.958], [0.985, 7.241, 14.029], [8.418, 1.263, 15.742], [3.221, 7.693, 16.909], [2.793, 0.747, 19.146], [4.51, 6.237, 16.993], [7.406, 2.707, 16.535], [9.942, 0.714, 14.768], [4.316, 8.729, 15.629], [5.649, 2.524, 17.281], [6.888, 0.855, 14.647], [9.818, 3.993, 18.96]]}, "structure_after_r2SCAN": {"cell_angstrom": [10.5, 10.5, 30.0], "elements": "O O Si O Si O Si O O O O Si O Si O O Si O O O O O O Si O O O O Si O O O Si Si Si O O Si O O Si O Si O O Si Si O O Si O Si Si O Si Si O O O O O O O O O O O Si O O Si Si Hf O O Hf O Hf Hf O O O O O O Hf O Hf O O O O O Hf Hf O Hf Hf O O Hf Hf O O Hf Hf Hf O O Hf O Hf O O O O O O Hf Hf O O O Hf O Hf O O O O O O O O O O O O Hf O O O Hf Hf O O O O Nb O O O O Y Nb O O O Nb Y Nb Nb O O O O O Nb O O", "tags": "11100011000100101010111111001111011110100100110001010000101110011011010122222211221222221121222212211121121121211122221212121121112111112112112111111111111111111111111111", "positions_angstrom": [[7.721, 2.964, 10.484], [3.278, 5.49, 10.163], [10.015, 5.971, 10.557], [10.055, 2.446, 9.178], [4.059, 4.326, 6.228], [10.076, 6.903, 8.02], [2.531, 6.744, 10.889], [1.899, 5.077, 17.018], [9.13, 8.247, 6.141], [6.52, 6.773, 7.983], [8.006, 0.011, 6.073], [4.474, 9.031, 10.656], [5.602, 4.932, 6.162], [1.937, 6.441, 5.92], [0.989, 6.902, 9.953], [5.473, 0.71, 6.81], [6.58, 5.358, 12.427], [7.048, 4.171, 8.215], [7.185, 6.903, 12.486], [9.766, 10.467, 7.926], [8.879, 0.278, 10.29], [5.488, 8.019, 9.957], [4.645, 10.514, 9.961], [3.622, 1.259, 9.659], [4.118, 2.833, 9.868], [9.664, 6.994, 11.735], [3.003, 5.303, 5.382], [2.064, 6.485, 7.545], [9.237, 0.146, 11.85], [8.801, 1.6, 12.47], [1.761, 3.542, 9.236], [6.343, 5.135, 10.765], [3.913, 1.186, 6.654], [8.242, 7.826, 11.711], [7.428, 4.408, 9.796], [6.279, 2.08, 12.638], [2.121, 6.606, 12.378], [9.46, 9.825, 6.436], [8.743, 5.41, 9.73], [7.665, 1.368, 8.268], [1.809, 9.397, 6.177], [8.018, 7.946, 10.088], [6.841, 5.403, 7.159], [6.835, 9.361, 8.186], [8.45, 9.299, 12.357], [0.547, 3.202, 10.22], [6.793, 7.977, 9.042], [0.389, 10.054, 5.652], [3.007, 0.001, 5.945], [6.101, 1.591, 14.195], [3.948, 2.685, 5.936], [3.259, 4.123, 9.263], [1.074, 7.456, 8.38], [0.328, 6.162, 5.615], [9.141, 1.09, 8.942], [9.542, 6.713, 6.493], [2.496, 9.101, 14.101], [3.537, 4.511, 7.709], [3.058, 8.218, 10.417], [2.342, 1.1, 13.216], [0.244, 4.628, 10.936], [3.166, 1.264, 8.1], [1.465, 8.93, 7.74], [0.326, 10.344, 11.926], [5.356, 5.164, 13.386], [2.218, 7.992, 5.415], [2.381, 0.774, 10.555], [7.665, 2.72, 12.103], [8.254, 5.712, 6.38], [0.766, 2.383, 11.566], [6.946, 0.243, 7.316], [1.489, 0.976, 11.892], [10.817, 8.816, 24.016], [3.814, 2.319, 22.447], [9.063, 4.723, 24.442], [9.066, 0.908, 22.927], [10.812, 2.321, 22.444], [5.565, 0.908, 22.93], [5.666, 5.237, 18.816], [9.106, 1.18, 20.709], [3.814, 7.566, 22.43], [2.066, 9.96, 24.448], [2.254, 8.894, 20.02], [9.069, 9.965, 24.448], [10.816, 5.039, 22.628], [7.316, 8.817, 24.02], [7.314, 10.293, 22.638], [2.067, 6.154, 22.91], [7.314, 3.903, 18.589], [4.991, 3.644, 17.471], [5.562, 9.964, 24.453], [10.749, 6.429, 18.939], [10.821, 7.567, 22.428], [3.816, 3.572, 24.028], [7.315, 3.575, 24.023], [9.063, 2.279, 24.399], [3.76, 2.186, 20.366], [10.814, 3.573, 24.026], [10.817, 10.293, 22.632], [5.529, 8.942, 20.603], [5.652, 10.372, 19.019], [9.041, 5.175, 19.092], [5.567, 2.277, 24.404], [5.366, 3.602, 20.164], [7.341, 7.841, 20.33], [2.066, 0.908, 22.926], [10.869, 2.431, 20.232], [2.079, 6.434, 20.787], [2.065, 7.518, 24.386], [10.853, 7.87, 20.308], [2.066, 4.717, 24.444], [1.881, 5.249, 19.041], [4.581, 8.701, 18.302], [9.107, 8.959, 20.609], [7.316, 5.04, 22.622], [9.068, 7.524, 24.381], [7.311, 2.319, 22.443], [3.817, 5.037, 22.63], [3.909, 7.734, 20.311], [9.066, 6.157, 22.908], [10.828, 5.356, 14.755], [5.567, 4.721, 24.444], [9.043, 6.444, 20.784], [3.815, 8.815, 24.018], [3.36, 6.537, 15.242], [9.122, 10.357, 19.081], [2.061, 2.274, 24.4], [5.533, 6.356, 20.682], [9.272, 5.251, 17.01], [10.675, 2.531, 15.881], [7.317, 7.57, 22.429], [7.802, 4.233, 12.709], [1.994, 1.249, 20.904], [2.282, 0.516, 16.444], [10.966, 1.058, 18.771], [2.343, 3.588, 20.034], [5.569, 7.523, 24.381], [2.7, 3.119, 15.097], [7.275, 2.654, 20.372], [3.815, 10.291, 22.634], [9.023, 3.697, 20.522], [5.629, 1.127, 20.756], [5.566, 6.156, 22.909], [1.945, 10.074, 18.313], [7.371, 9.276, 18.836], [7.333, 1.383, 18.803], [3.696, 6.285, 18.746], [9.07, -0.006, 16.942], [10.747, 4.451, 16.341], [2.307, 8.309, 17.043], [10.662, 9.095, 18.649], [4.737, 0.722, 14.236], [5.668, 0.848, 17.121], [4.419, 4.572, 15.345], [1.744, 1.563, 15.064], [7.337, 6.423, 18.866], [5.91, 2.84, 15.187], [4.798, 9.075, 12.235], [4.237, 9.435, 14.041], [1.547, 7.096, 14.418], [9.058, 1.108, 15.567], [4.032, 7.517, 16.866], [3.67, 0.699, 18.983], [5.336, 6.079, 16.881], [8.2, 2.646, 16.328], [10.519, 0.58, 14.492], [4.988, 8.639, 15.505], [6.481, 2.483, 17.196], [7.403, 0.711, 14.606], [10.735, 3.884, 18.692]]}, "run_times": ["melt and quench of 2 cells with the learned potential PET-MAD, 64 runs (170 atoms): 3,307 to 7,091 s each on 4 vCPUs (AMD EPYC, Intel Xeon).", "r²SCAN relaxation, 127 runs (170 atoms): 112 to 1,051 s each on 16 vCPUs (AMD EPYC, Intel Xeon).", "HSE06 single point, 4 runs (170 atoms): 429 to 949 s each on 16 vCPUs (AMD EPYC, Intel Xeon)."]}